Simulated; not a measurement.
{"formula": "Cs4Ag3NpBr12", "space_group": "Im-3m", "property": "relaxed structure and formation energy", "method": {"name": "r²SCAN+U (U = 1 eV on Np)", "program": "dft", "known_error": "On 18 oxides and halides of Np and Pu in our tests, each left out of the fit of its elements' energies, it missed measured formation enthalpies by 0.04 eV per atom on average, but, partly against estimated enthalpies, it put some halides 0.05 to 0.27 too low."}, "notes": ["A learned potential took the relaxation's first steps, and DFT finished it. No distortion of lower symmetry was looked for, except any that an order of spins or orbitals brings, so the crystal may be unstable against one.", "The values with spin–orbit coupling rest on a further run, with no atom moved and the spins started along c. All the others leave it out.", "The hull is built from a list of measured and predicted phases of these elements, in the same method. Most of those were relaxed by a learned potential and then loosely by DFT, which in a few left the potential's cell as it was.", "The energies of the metals with a U, and of O₂, F₂ and Cl₂, each have a shift that is fitted to measured formation enthalpies.", "In our tests on halides, partly against estimated enthalpies, the method favoured trivalent Np too much, by up to 0.25 eV per atom, which bears on the energy above the hull.", "The states at the Fermi level are averaged over about 0.1 eV.", "A label such as Br1 counts that element's sites, in the structure's order.", "The formation energy is relative to bcc Cs, fcc Ag, Np's fitted energy and solid Br₂.", "Our list of phases has no other structure of this formula, so none was compared.", "The moments on neptunium are the spins alone, without the orbital moment, which opposes the spin and is usually as large or larger. The real moments on neptunium, and their order, may be quite different, or they may vanish.", "Neptunium has no stable isotope, so this crystal is radioactive.", "The formation energy isn't corrected for spin–orbit coupling.", "r²SCAN+U can choose the wrong magnetic order, or give one to a crystal that really has none."], "caution": "Some of these results are doubtful; see the notes after them.", "structure": {"cell": {"a": 11.169}, "sites": [["Cs", "8c", 0.25, 0.25, 0.25], ["Ag", "6b", 0, 0.5, 0.5], ["Np", "2a", 0, 0, 0], ["Br", "12d", 0.25, 0, 0.5], ["Br", "12e", 0.2454, 0, 0]], "relaxed_in": "r²SCAN+U (U = 1 eV on Np)", "before_relaxation": {"source": "a calculated one from the Alexandria database", "space_group": "Im-3m", "cell": {"a": 11.291}, "sites": [["Cs", "8c", 0.25, 0.25, 0.25], ["Ag", "6b", 0, 0.5, 0.5], ["Np", "2a", 0, 0, 0], ["Br", "12d", 0.25, 0, 0.5], ["Br", "12e", 0.2422, 0, 0]]}}, "values": {"formation_energy_eV_per_atom": -1.42, "energy_above_hull_meV_per_atom": 19, "band_gap_eV": 0.0, "states_at_fermi_level_per_eV_per_atom": 0.18, "unenhanced_sommerfeld_coefficient_mJ_per_K2_per_mol_of_atoms": 0.43, "density_g_per_cm3": 4.89, "volume_Å3_per_atom": 34.83, "magnetic_order": "ferromagnetic", "kind_of_order_is_decided_in_this_method": false, "net_moment_μB_per_formula_unit": 2.97, "band_gap_with_spin_orbit_eV": 0.0, "states_at_fermi_level_with_spin_orbit_per_eV_per_atom": 0.19, "dimensions_of_bonding": 3, "is_polar": false, "nearest_neighbours_Å": {"Np–Br": 2.74, "Ag–Br": 2.79, "Cs–Br": 3.95}, "neighbours": {"Cs": "12 Br at 3.95 Å [CsBr₁₂ cuboctahedron]", "Ag": "6 Br (4 at 2.79 and 2 at 2.84 Å) [AgBr₆ octahedron]", "Np": "6 Br at 2.74 Å [NpBr₆ octahedron]", "Br1": "2 Ag at 2.79 Å (180° apart) and 4 Cs at 3.95 Å", "Br2": "1 Np at 2.74 Å, 1 Ag at 2.84 Å and 4 Cs at 3.95 Å"}, "lowest_mixture_of_other_formulas": [{"formula": "Cs2NpBr6", "space_group": "I4/mmm", "share_of_atoms": 0.45, "formation_energy_eV_per_atom": -1.923, "structure_is_from": "the Materials Project"}, {"formula": "CsAgBr3", "space_group": "I4/mmm", "share_of_atoms": 0.25, "formation_energy_eV_per_atom": -1.101, "structure_is_by_analogy": true}, {"formula": "CsAgBr2", "space_group": "P4/nmm", "share_of_atoms": 0.2, "formation_energy_eV_per_atom": -1.266, "structure_is_from": "the Materials Project"}, {"formula": "AgBr", "space_group": "Fm-3m", "share_of_atoms": 0.1, "formation_energy_eV_per_atom": -0.456, "structure_is_from": "the Materials Project"}], "energy_above_that_mixture_meV_per_atom": 19}, "notes_on_the_results": {"notes": ["Another state ties with parallel spins, which are shown by convention.", "Through its 6 Br, Ag shares corners with 4 Ag (Ag–Br–Ag 180°) and 2 Np. Through its 6 Br, Np shares corners with 6 Ag. That count leaves out Cs.", "The magnetic order is undecided, since the lowest states are too close to rank with confidence.", "Occupations of the f shells' natural orbitals, out of 1 for each spin, with U = 1 eV on Np: Np, majority 1.00 × 3, 0.18 × 3, 0.00 and minority 0.10 × 3, 0.03 × 3, 0.00. These 5f orbitals are found without spin–orbit coupling, which would mix them, so the real states are combinations of them.", "The electrons with a U may settle in several states, and this is the lowest that a search found in this cell.", "The crystal comes out as a metal with its U, which suits insulators: a U favours moments, and an order of charges or orbitals that would open a gap can be missed."]}, "run_times": {"relaxation_and_ground_state": ["The learned potential PET-OMat, first guess at the structure, which DFT may not use (20 atoms): 10 s on 4 vCPUs (AMD EPYC).", "r²SCAN+U single point, 11 runs (20 atoms, spin-polarised): from 38 s (2×2×2 k-mesh, light settings) to 1.8 min (3×3×3 k-mesh) on 4 vCPUs (Intel Xeon), summing to 13 min.", "r²SCAN+U single point, 7 runs (spin-polarised): from 35 s (20 atoms, 6×6×6 k-mesh) to 8.2 min (40 atoms, 108 k-points) on 16 vCPUs (Intel Xeon), summing to 22 min.", "r²SCAN+U search for the lowest filling of the orbitals, 2 runs (20 atoms, 2×2×2 k-mesh, spin-polarised, light settings): 44 s to 4.8 min each on 4 vCPUs (Intel Xeon).", "r²SCAN+U relaxation (20 atoms, 4×4×4 k-mesh, spin-polarised, 5 steps): 66 s on 16 vCPUs (Intel Xeon).", "r²SCAN+U single point with band energies (20 atoms, 6×6×6 k-mesh, bands at 32 k-points, spin-polarised): 70 s on 16 vCPUs (Intel Xeon).", "r²SCAN+U single point with density of states (20 atoms, 3×3×3 k-mesh, 6×6×6 k-mesh for the density of states, spin-polarised): 16 s on 16 vCPUs (AMD EPYC).", "r²SCAN+U+SOC single point with density of states (20 atoms, 3×3×3 k-mesh, 6×6×6 k-mesh for the density of states): 8.9 min on 16 vCPUs (Intel Xeon).", "Together these used 10 vCPU-hours."]}}